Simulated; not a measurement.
{"formula": "LaCrFeP2", "space_group": "I-4m2", "property": "Bader charges", "method": {"name": "r²SCAN, with Bader's analysis of the density", "program": "our DFT code", "known_error": "In our tests on over 100 crystals, our DFT code's and VASP's mean charges of an element differed by 0.01 e in the median, and by about 0.3 e at most, in perchlorates, where our DFT code's match a calculation with all the electrons."}, "notes": ["A Bader charge is not an oxidation state: in a salt it's usually smaller, and in an alloy it also counts how the atoms share the space.", "Our own script averages the atoms' charges, and gives any maximum of the density on a bond between two like atoms of a non-metal or metalloid to those atoms.", "Electrons between the atoms, as in an electride, count as an atom's unless the density has a maximum there.", "The remaining notes are on the crystal's structure and ground state.", "r²SCAN puts the magnetic metals Cr, Fe and Co too low in energy beside many of their compounds, so one that has been made can seem unstable, most of all where that element is among its competing phases.", "r²SCAN can give a metal moments that are too large, or that the real one lacks, and can choose the wrong order."], "structure": {"cell": {"a": 3.752, "c": 12.025}, "sites": [["La", "2a", 0, 0, 0], ["Cr", "2c", 0, 0.5, 0.25], ["Fe", "2d", 0, 0.5, 0.75], ["P", "4e", 0, 0, 0.3602]], "relaxed_in": "r²SCAN", "starting_structure": "a calculated one from the Alexandria database"}, "values": {"mean_charges_e": {"La": 1.51, "Cr": 0.83, "Fe": 0.27, "P": -1.3}, "mean_basin_volumes_Å3": {"La": 21.4, "Cr": 10.7, "Fe": 11.9, "P": 20.3}}, "ground_state": {"method": "r²SCAN", "program": "our DFT code", "energy_above_hull_meV_per_atom": 125, "magnetic_order": "ferromagnetic"}, "run_times": {"this_property": ["Our DFT code, r²SCAN single point with Bader charges (5 atoms, 1,024 k-points, spin-polarised): 1.8 min on 4 vCPUs (Intel Xeon)."]}}